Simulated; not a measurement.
{"formula": "YBi2MnO6", "space_group": "P1", "property": "magnetic ordering temperature, exchange couplings and magnons", "method": {"name": "r²SCAN+U (U = 1.7 eV on Mn) fit to collinear orders' energies, with a classical Monte Carlo", "program": "The DFT code and UppASD 6.0.2", "known_error": "On oxides and fluorides with a U it was mostly too low, and came within a quarter of the measured ordering temperature for 7 of 9 in our first test but only 1 of 11 in a second, where it gave 0.1 to 2 times the measured one, and it was far too high for a ferromagnetic iodide."}, "notes": ["These values belong to the calculated collinear order, which may well not be the real one, and another order would have others.", "The couplings are from the energies of collinear orders, with the relaxed crystal held. 28 runs were made, in cells of up to 40 atoms. The k-meshes have 16 to 36 points.", "The model leaves out anisotropy, which can hold a collinear order against a small gain.", "The Curie–Weiss temperature is much rougher than an ordering temperature, and can have the wrong sign where couplings compete.", "A coupling's neighbours are the number of such pairs that an atom of its first site has, on average.", "With the same couplings, quantum spins S would have mean-field and Curie–Weiss temperatures (S + 1)/S times as large as these classical ones.", "With a U the couplings and magnons may still be too strong. Classical spins order too low, which can hide that in the temperature.", "The values leave out spin–orbit coupling.", "The remaining notes are on the crystal's structure and ground state.", "In our tests on oxides, the gap in r²SCAN with a U missed measured ones by 0.5 eV on average, and was about as often too wide as too narrow.", "r²SCAN+U can choose the wrong magnetic order, or give one to a crystal that really has none."], "caution": "Some of these results are doubtful; see the notes after them.", "values": {"curie_temperature_K": null, "mean_field_temperature_K": null, "curie_weiss_temperature_K": 2.8, "model_keeps_the_order": false, "magnon_bandwidth_meV": null, "mean_spins_with_what_they_induce_μB": {"Mn": 4.0}, "chief_couplings": [{"pair": "Mn–Mn", "distance_Å": 5.54, "neighbours": 2, "J_meV": 0.13}, {"pair": "Mn–Mn", "distance_Å": 5.79, "neighbours": 2, "J_meV": -0.14}, {"pair": "Mn–Mn", "distance_Å": 6.04, "neighbours": 2, "J_meV": 0.23}, {"pair": "Mn–Mn", "distance_Å": 6.04, "neighbours": 2, "J_meV": -0.07}, {"pair": "Mn–Mn", "distance_Å": 6.04, "neighbours": 2, "J_meV": -0.05}, {"pair": "Mn–Mn", "distance_Å": 6.07, "neighbours": 2, "J_meV": -0.02}, {"pair": "Mn–Mn", "distance_Å": 8.0, "neighbours": 2, "J_meV": 0.17}, {"pair": "Mn–Mn", "distance_Å": 8.03, "neighbours": 2, "J_meV": 0.24}, {"pair": "Mn–Mn", "distance_Å": 9.05, "neighbours": 2, "J_meV": -0.13}]}, "structure": {"cell": {"a": 5.543, "b": 5.789, "c": 6.037, "alpha": 118.32, "beta": 117.33, "gamma": 90.26}, "sites": [["Y", "1a", 0, 0, 0], ["Bi", "1a", 0.2503, 0.829, 0.549], ["Bi", "1a", 0.7973, 0.3465, 0.5756], ["Mn", "1a", 0.4947, 0.465, 0.9579], ["O", "1a", 0.1418, 0.157, 0.46], ["O", "1a", 0.1974, 0.6372, 0.9675], ["O", "1a", 0.3363, 0.1717, 0.9736], ["O", "1a", 0.6321, 0.6754, 0.8476], ["O", "1a", 0.7343, 0.2431, 0.8763], ["O", "1a", 0.8411, 0.6943, 0.4867]], "relaxed_in": "r²SCAN+U (U = 1.7 eV on Mn)", "starting_structure": "a calculated one from the Alexandria database"}, "ground_state": {"method": "r²SCAN+U", "program": "dft", "energy_above_hull_meV_per_atom": 90, "magnetic_order": "ferromagnetic", "kind_of_order_is_decided_in_this_method": false}, "notes_on_the_results": {"notes": ["They are fitted to E = −Σ J e·e over pairs of unit vectors, so a positive J favours parallel spins. There are 9 couplings, out to 9.1 Å, which take in those of longer bonds. The fit misses the energies by 0.01 meV per spin, where those energies span 1.4 meV per spin. One of the orders lies 0.19 meV per spin below the calculated order.", "All of one atom's couplings add up to: Mn +0.73 meV.", "Cooled in UppASD, the model ends in a spiral with a period of about 7.9 Å, 0.30 meV per spin below this order. That gain is 45.5% of the cooled state's energy. In that state the Mn–Mn pairs at 5.79 Å that are parallel in this order have a mean cosine of −0.97, and the Mn–Mn pairs at 6.04 Å that are parallel in this order have a mean cosine of +0.06.", "In a classical Monte Carlo (UppASD) the cooled state orders at 3.5 K, against 5.0 K in mean field. Since that state isn't the collinear order that was calculated, neither of its temperatures is given as a value.", "The remaining notes are on the crystal's structure and ground state.", "The magnetic order is undecided, since the lowest states are too close to rank with confidence.", "The gap depends on the order: in r²SCAN+U and on the same k-points, another state, with opposed spins and no net moment, has a gap that is 0.08 eV wider."]}, "run_times": {"this_property": ["r²SCAN+U single point, 28 runs (spin-polarised): from 12 s (20 atoms, 32 k-points) to 34 s (40 atoms, 16 k-points) on 16 vCPUs (AMD EPYC), summing to 11 min.", "UppASD, classical Heisenberg Monte Carlo temperature scan with the model's ground state (1 spin and 9 couplings per cell, supercells of some thousands of spins): 36 s on 16 vCPUs (AMD EPYC).", "Together these used 3.0 vCPU-hours."]}}